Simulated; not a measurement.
{"formula": "HfAsSe", "space_group": "Immm", "property": "electric field gradients and quadrupole couplings", "method": {"name": "r²SCAN", "program": "dft", "known_error": "In our tests on 74 crystals, 83 quadrupole couplings of various elements lay typically 10% from the measured ones, and within 25% four times in five, though small ones can be far off."}, "notes": ["The gradients are for atoms at rest. Vzz is the tensor's principal value of largest size. A coupling is the size of eQVzz/h, for the isotope's tabulated quadrupole moment Q (Stone, IAEA, INDC(NDS)-0833, 2021).", "Spin–orbit coupling is left out, which can move the gradients at and beside Hf. In our tests it moved some heavy elements' by next to nothing, and Bi's in Bi₂Se₃ by over half."], "caution": "Some of these results are doubtful; see the notes after them.", "structure": {"cell": {"a": 3.657, "b": 5.206, "c": 12.719}, "sites": [["Hf", "4i", 0, 0, 0.3686], ["As", "4g", 0, 0.2376, 0], ["Se", "4j", 0.5, 0, 0.2113]], "relaxed_in": "r²SCAN", "starting_structure": "a calculated one from the Alexandria database"}, "values": {"sites": {"Hf": {"Vzz_1e21_V_per_m2": -8.3, "asymmetry": 0.53, "isotope": "177Hf", "quadrupole_coupling_size_MHz": 677, "highest_NQR_line_MHz": 141}, "As": {"Vzz_1e21_V_per_m2": 21.6, "asymmetry": 0.4, "Vzz_axis": "along b (towards a neighbouring As)", "isotope": "75As", "quadrupole_coupling_size_MHz": 163, "highest_NQR_line_MHz": 83.5}, "Se": {"Vzz_1e21_V_per_m2": -2.46, "asymmetry": 0.83}}}, "ground_state": {"method": "r²SCAN", "program": "dft", "energy_above_hull_meV_per_atom": 9, "magnetic_order": "none"}, "notes_on_the_results": {"notes": ["By Löwdin's projections, As's p orbital along the axis of Vzz holds 0.97 electrons, and the two across it 1.31 each on average. These counts move charge from anions to cations, so they compare only between sites with like neighbours, and to about 0.03 electron. In our tests such counts followed large changes of a gradient, but not always those of about 10%.", "At Hf and Se, a coarser mesh of k-points may change the gradient by up to a quarter, or by 0.04 × 10²¹ V/m² where it is small.", "Where the asymmetry is near 1, Vzz's sign and axis say little."]}, "run_times": {"this_property": ["r²SCAN single point with electric field gradients (6 atoms, 3,888 k-points): 25 s on 16 vCPUs (AMD EPYC).", "r²SCAN single point with electric field gradients (6 atoms, 1,600 k-points): 42 s on 4 vCPUs (AMD EPYC).", "r²SCAN single point (6 atoms, 768 k-points): 27 s on 4 vCPUs (AMD EPYC).", "Together these used 11 vCPU-minutes."]}}